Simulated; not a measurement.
{"material": "amorphous SiO₂/largely crystalline HfO₂ with an oxide layer of 75% Ce and 25% Al", "family": "dipole layers between amorphous silica and largely crystalline hafnia", "design": {"dopant": "Al", "codopant": "Ce", "share": 75}, "added_cations_1e14_per_cm2": {"Al": 1.81, "Ce": 5.44}, "method": "Learned potentials made this structure. NEP89 quenched the two films, and PET-MAD relaxed them, and then, with every mass set to 25 u, melted the middle of the stack at 5000 K, held it at 3200 K for 4.5 ps, cooled it to 1400 K in 9 ps and then to 100 K, and relaxed it. r²SCAN at 500 eV (PAW, Γ point, dipole correction) then relaxed it for up to 12 steps, towards 0.12 eV/Å. Atoms tagged 0 stayed where the potentials put them, and those tagged 2 moved as one body. The undoped stacks' and crystalline oxides' values were calculated beforehand in the DFT code, with the same PAW files. A threshold shift is the vacuum step of a blank, which is the same stack with a layer of HfO₂, less this stack's.", "check_against_measurements": "This method missed its check: for six elements, differences between mean shifts were 0.32 V off, where 0.25 was allowed and predicting no change gives 0.44. That supports a large change's direction, and not its size. The other quantities are unchecked. Measured with Al alone, in other stacks: +40 mV for each 10¹⁴/cm² (Suarez-Segovia et al., IEEE Electron Device Letters), and +0.12 V for 0.56 nm of its oxide (Zheng et al., IEEE Transactions on Electron Devices, 2022). No measured shift was compared for Ce.", "limits": "There is no silicon channel, gate metal or fixed charge, and the layer was put at the interface by hand. The potentials have no explicit long-range electrostatics. PET-MAD's energies favour large dipoles more than r²SCAN's do, so it probably exaggerates differences between layers. The slab's free faces can set its gap. The melt's height is fixed by an assumed volume for each oxide, which the added thickness mostly repeats.", "note": "This is one small glass. Its step scatters from glass to glass by 0.6 to 1.2 V, depending on the layer, so only the mean of many is a prediction. A state's shares are as the DFT code divides it among the atoms, and another division would give other shares.", "zero_of_the_shifts": "The blank only adds HfO₂ to HfO₂, which should shift nothing, yet its vacuum step lies 0.26 ± 0.05 V from that of the stack with no layer, for an unknown cause. So the zero of these shifts is unsure by about that much, and those from the blank were mostly more negative than the measured ones.", "threshold_shift_of_all_cells_V": {"mean": -0.369, "standard_error": 0.062, "cells": 121, "mean_from_the_stack_with_no_layer": -0.102}, "r2SCAN": {"vacuum_step_hafnia_less_silica_eV": -1.327, "slab_gap_eV": 1.229, "highest_filled_state_shares": {"O": 0.93, "Si": 0.0, "Hf": 0.05, "Ce": 0.01, "Al": 0.01}, "lowest_empty_state_shares": {"O": 0.04, "Si": 0.0, "Hf": 0.0, "Ce": 0.96, "Al": 0.0}, "threshold_shift_V": -0.375, "largest_force_left_eV_per_angstrom": 0.562, "dopants": {"Al": {"effective_coordination_number": 4.86, "oxygen_bond_angstrom": 1.841, "share_of_its_oxygens_on_Si": 0.56, "share_of_its_oxygens_on_Hf": 0.56}, "Ce": {"effective_coordination_number": 5.1, "oxygen_bond_angstrom": 2.237, "share_of_its_oxygens_on_Si": 0.31, "share_of_its_oxygens_on_Hf": 0.76}}, "Si_O_Si_bridges": 42, "oxygens_on_one_Si": 12, "O_O_bonds": 0}, "structure_from_the_learned_potentials": {"cell_angstrom": [10.5, 10.5, 29.0], "elements": "O O O O O Si Si Si Si O Si Si O O O O O O O O Si Si O O Si Si O O O O Si O O Si Si O O Si O O Si Si Si Si O Si O O O O O O Si Si O O O Si O O O O O Si O O O O O Si O O Hf O Hf Hf Hf Hf O O O O O O O O O O O Hf O O O O O O O O O O O O O O Hf Hf Hf O O O O O Hf Hf Hf O O O O O Hf Hf Hf Hf Hf Hf O Hf O Hf Hf O O O O O Hf Hf O O Hf O O O O O O O Ce O O Ce O Ce Ce O O O O O O Al O Ce O Ce Al", "tags": "01101001111001001110010101100011110000111111101110000111000000000011100122111121112121122122212112121221121221212121121212212222112211112122211211111111111111111111111", "positions_angstrom": [[1.5, 6.109, 8.735], [0.952, 0.56, 11.794], [9.674, 9.472, 12.116], [9.453, 1.032, 5.408], [6.856, 3.169, 12.05], [4.208, 8.184, 6.414], [9.647, 2.476, 6.203], [1.395, 6.697, 13.568], [8.456, 9.047, 13.107], [3.22, 9.354, 10.44], [8.124, 4.872, 9.611], [3.072, 6.487, 8.602], [7.533, 4.379, 8.105], [1.36, 1.761, 17.996], [8.498, 3.562, 5.79], [2.8, 2.696, 7.728], [2.278, 1.707, 9.989], [9.026, 3.892, 13.219], [1.937, 7.618, 12.29], [9.347, 2.106, 7.766], [7.524, 4.675, 6.518], [8.481, 3.082, 11.914], [7.769, 8.031, 7.847], [1.158, 3.135, 11.989], [6.704, 9.218, 7.877], [0.127, 6.857, 9.076], [6.928, 5.491, 13.329], [3.265, 4.152, 5.643], [8.193, 6.123, 6.134], [9.105, 8.671, 5.607], [2.02, 1.833, 11.579], [5.384, 8.827, 13.635], [9.412, 0.356, 9.838], [5.86, 10.269, 12.963], [9.963, 10.041, 5.92], [0.976, 9.902, 5.4], [5.645, 8.907, 6.692], [2.952, 1.328, 8.592], [5.355, 10.434, 11.421], [3.271, 1.646, 12.537], [6.328, 4.706, 12.02], [2.316, 8.004, 10.748], [9.886, 0.392, 11.358], [4.038, 5.041, 13.696], [9.336, 6.001, 9.618], [2.338, 2.895, 6.171], [9.043, 1.603, 11.961], [3.337, 6.847, 10.168], [6.854, 5.322, 10.572], [3.351, 7.867, 7.767], [0.69, 3.065, 6.039], [9.98, 10.101, 7.542], [4.397, 5.188, 6.281], [4.689, 10.035, 10.003], [5.795, 9.111, 9.243], [4.711, 4.742, 12.228], [5.934, 4.643, 6.078], [2.359, 10.478, 6.015], [3.961, 5.355, 7.85], [3.424, 9.337, 5.594], [2.252, 0.192, 7.648], [2.692, 1.472, 5.421], [4.458, 0.77, 8.856], [8.807, 7.499, 6.74], [10.143, 7.243, 7.603], [4.354, 6.725, 5.666], [7.135, 7.177, 15.37], [8.813, 3.635, 10.412], [5.528, 1.008, 13.91], [9.003, 0.622, 8.324], [7.481, 0.161, 7.894], [7.654, 7.765, 12.679], [3.813, 5.191, 23.171], [4.963, 3.44, 23.596], [8.035, 8.735, 19.471], [5.682, 0.032, 17.758], [8.516, 5.34, 14.971], [0.126, 10.498, 18.23], [10.213, 3.449, 23.6], [9.258, 3.316, 19.668], [9.954, 3.951, 15.839], [1.452, 0.009, 19.904], [2.521, 3.447, 23.546], [1.402, 3.511, 19.923], [5.284, 5.191, 21.782], [6.711, 1.835, 17.812], [4.0, 0.291, 18.991], [5.283, 8.692, 21.779], [10.21, 10.448, 23.595], [3.776, 1.655, 14.57], [7.768, 10.447, 23.545], [7.81, 8.696, 21.588], [5.284, 1.694, 21.777], [9.236, 8.833, 17.694], [2.518, 10.444, 23.542], [1.342, 5.21, 17.838], [6.746, 3.433, 19.999], [2.562, 1.699, 21.587], [9.343, 5.106, 18.061], [2.561, 8.698, 21.583], [4.332, 8.677, 17.342], [4.96, 10.443, 23.592], [4.958, 6.941, 23.594], [3.983, 6.746, 19.404], [5.525, 6.902, 18.14], [1.149, 10.449, 22.069], [2.738, 1.816, 19.417], [7.812, 5.195, 21.59], [10.209, 6.945, 23.596], [1.404, 6.86, 19.916], [7.767, 6.95, 23.545], [9.322, 1.69, 17.677], [6.402, 3.443, 22.07], [7.96, 1.756, 19.451], [1.152, 3.45, 22.071], [4.42, 5.7, 16.906], [6.654, 6.928, 19.961], [7.813, 1.698, 21.589], [9.174, 10.487, 19.675], [7.77, 3.447, 23.547], [2.603, 5.186, 19.395], [3.811, 8.692, 23.168], [9.061, 8.696, 23.173], [7.979, 5.108, 19.529], [6.398, 6.943, 22.071], [9.064, 5.195, 23.174], [2.517, 6.948, 23.538], [3.816, 1.693, 23.171], [9.4, 6.808, 16.203], [0.024, 3.472, 18.069], [6.4, 10.444, 22.07], [0.033, 8.698, 21.783], [0.424, 10.304, 16.257], [4.595, 1.489, 16.48], [7.472, 10.327, 13.044], [1.276, 8.616, 17.975], [9.065, 1.698, 23.174], [10.411, 6.891, 17.989], [0.034, 1.702, 21.783], [2.562, 5.193, 21.585], [1.147, 6.947, 22.067], [9.166, 7.03, 19.578], [1.696, 7.729, 14.795], [0.033, 5.197, 21.781], [0.804, 8.029, 10.036], [1.757, 1.957, 14.812], [9.159, 9.001, 14.578], [6.692, 8.575, 17.97], [3.736, 8.276, 15.286], [9.703, 1.439, 14.463], [10.467, 5.981, 13.709], [2.843, 8.714, 19.325], [3.067, 10.162, 14.736], [5.307, 3.746, 16.996], [0.749, 10.311, 14.39], [6.615, 10.479, 19.749], [7.263, 10.202, 16.207], [7.246, 3.86, 15.669], [2.415, 5.359, 13.628], [4.674, 6.472, 14.154], [3.785, 3.493, 18.835], [6.351, 7.198, 13.753], [4.198, 3.753, 14.688], [8.045, 1.632, 15.664], [6.659, 5.24, 18.005], [0.602, 3.535, 14.036], [8.319, 8.421, 16.107]]}, "structure_after_r2SCAN": {"cell_angstrom": [10.5, 10.5, 29.0], "elements": "O O O O O Si Si Si Si O Si Si O O O O O O O O Si Si O O Si Si O O O O Si O O Si Si O O Si O O Si Si Si Si O Si O O O O O O Si Si O O O Si O O O O O Si O O O O O Si O O Hf O Hf Hf Hf Hf O O O O O O O O O O O Hf O O O O O O O O O O O O O O Hf Hf Hf O O O O O Hf Hf Hf O O O O O Hf Hf Hf Hf Hf Hf O Hf O Hf Hf O O O O O Hf Hf O O Hf O O O O O O O Ce O O Ce O Ce Ce O O O O O O Al O Ce O Ce Al", "tags": "01101001111001001110010101100011110000111111101110000111000000000011100122111121112121122122212112121221121221212121121212212222112211112122211211111111111111111111111", "positions_angstrom": [[1.5, 6.109, 8.735], [0.942, 0.767, 11.81], [9.743, 9.657, 12.211], [9.453, 1.032, 5.408], [6.81, 3.301, 11.985], [4.208, 8.184, 6.414], [9.647, 2.476, 6.203], [1.37, 6.893, 13.495], [8.45, 9.257, 13.127], [3.219, 9.411, 10.391], [8.114, 4.95, 9.562], [3.072, 6.487, 8.602], [7.533, 4.379, 8.105], [1.37, 2.213, 17.785], [8.498, 3.562, 5.79], [2.8, 2.696, 7.728], [2.24, 1.738, 9.947], [8.978, 4.057, 13.148], [1.903, 7.813, 12.237], [9.347, 2.106, 7.766], [7.524, 4.675, 6.518], [8.433, 3.218, 11.861], [7.769, 8.031, 7.847], [1.195, 3.347, 11.861], [6.704, 9.218, 7.877], [0.136, 6.881, 9.067], [6.866, 5.677, 13.132], [3.265, 4.152, 5.643], [8.193, 6.123, 6.134], [9.105, 8.671, 5.607], [2.023, 2.01, 11.51], [5.436, 9.019, 13.652], [9.41, 0.388, 9.852], [5.86, 10.44, 12.921], [9.963, 10.041, 5.92], [0.976, 9.902, 5.4], [5.645, 8.907, 6.692], [2.952, 1.328, 8.592], [5.321, 10.524, 11.395], [3.304, 1.831, 12.426], [6.262, 4.835, 11.881], [2.309, 8.081, 10.685], [9.887, 0.538, 11.363], [3.989, 5.257, 13.501], [9.328, 6.064, 9.617], [2.338, 2.895, 6.171], [9.033, 1.753, 11.929], [3.321, 6.89, 10.165], [6.808, 5.418, 10.443], [3.351, 7.867, 7.767], [0.69, 3.065, 6.039], [9.98, 10.101, 7.542], [4.397, 5.188, 6.281], [4.698, 10.059, 9.984], [5.807, 9.117, 9.254], [4.639, 4.864, 12.051], [5.934, 4.643, 6.078], [2.359, 10.478, 6.015], [3.961, 5.355, 7.85], [3.424, 9.337, 5.594], [2.252, 0.192, 7.648], [2.692, 1.472, 5.421], [4.458, 0.77, 8.856], [8.807, 7.499, 6.74], [10.143, 7.243, 7.603], [4.354, 6.725, 5.666], [7.212, 7.268, 15.16], [8.796, 3.723, 10.367], [5.538, 1.205, 13.84], [9.003, 0.622, 8.324], [7.481, 0.161, 7.894], [7.722, 7.954, 12.627], [3.801, 5.614, 22.965], [4.951, 3.863, 23.389], [8.101, 9.114, 19.242], [5.589, 0.626, 17.521], [8.564, 5.669, 14.8], [0.139, 10.932, 18.065], [10.201, 3.873, 23.393], [9.242, 3.683, 19.442], [9.945, 4.218, 15.747], [1.448, 0.43, 19.686], [2.509, 3.871, 23.34], [1.403, 3.943, 19.732], [5.272, 5.614, 21.576], [6.676, 2.408, 17.631], [3.96, 0.771, 18.853], [5.271, 9.116, 21.573], [10.198, 10.872, 23.388], [3.781, 1.88, 14.434], [7.756, 10.87, 23.339], [7.798, 9.12, 21.382], [5.272, 2.118, 21.57], [9.475, 9.205, 17.571], [2.506, 10.868, 23.336], [1.402, 5.596, 17.627], [6.748, 3.842, 19.825], [2.55, 2.123, 21.381], [9.41, 5.538, 17.972], [2.549, 9.122, 21.376], [4.604, 9.174, 17.259], [4.948, 10.867, 23.386], [4.946, 7.365, 23.388], [3.985, 7.156, 19.158], [5.607, 7.326, 17.93], [1.137, 10.873, 21.863], [2.722, 2.288, 19.22], [7.8, 5.619, 21.384], [10.197, 7.369, 23.389], [1.38, 7.26, 19.704], [7.755, 7.373, 23.339], [9.317, 2.026, 17.491], [6.39, 3.867, 21.864], [7.947, 2.161, 19.245], [1.14, 3.873, 21.865], [4.471, 6.377, 16.534], [6.647, 7.407, 19.754], [7.801, 2.122, 21.382], [9.169, 10.895, 19.506], [7.758, 3.87, 23.34], [2.617, 5.617, 19.222], [3.799, 9.116, 22.962], [9.049, 9.12, 22.967], [7.985, 5.497, 19.347], [6.386, 7.366, 21.864], [9.052, 5.619, 22.968], [2.505, 7.372, 23.332], [3.804, 2.116, 22.964], [9.494, 7.062, 16.097], [0.03, 3.874, 17.852], [6.388, 10.868, 21.863], [0.021, 9.122, 21.577], [0.621, 10.65, 16.144], [4.511, 1.976, 16.374], [7.47, 10.517, 12.908], [1.538, 8.909, 17.716], [9.053, 2.122, 22.968], [10.533, 7.283, 17.933], [0.022, 2.125, 21.577], [2.55, 5.616, 21.379], [1.135, 7.37, 21.86], [9.204, 7.436, 19.47], [1.703, 7.924, 14.712], [0.021, 5.621, 21.575], [0.802, 8.087, 9.978], [1.785, 2.151, 14.616], [9.051, 9.31, 14.64], [7.168, 8.553, 17.475], [3.775, 8.395, 15.292], [9.775, 1.676, 14.394], [10.418, 6.209, 13.611], [2.941, 9.17, 19.155], [3.154, 10.332, 14.729], [5.314, 4.194, 16.753], [0.801, 10.476, 14.279], [6.607, 10.788, 19.384], [7.048, 10.787, 16.134], [7.228, 4.197, 15.508], [2.359, 5.543, 13.505], [4.617, 6.711, 13.87], [3.789, 3.961, 18.594], [6.347, 7.368, 13.594], [4.179, 4.01, 14.535], [8.049, 2.016, 15.49], [6.627, 5.593, 17.836], [0.582, 3.708, 13.901], [8.353, 8.475, 16.112]]}, "run_times": ["melt and quench of 2 cells with the learned potential PET-MAD, 64 runs (167 atoms): 2,063 to 5,557 s each on 4 vCPUs (AMD EPYC, Intel Xeon).", "r²SCAN relaxation, 128 runs (167 atoms): 404 to 10,695 s each on 16 vCPUs (AMD EPYC, Intel Xeon).", "HSE06 single point, 3 runs (167 atoms): 471 to 1,102 s each on 16 vCPUs (AMD EPYC, Intel Xeon)."]}